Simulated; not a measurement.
{"formula": "Ra2MnSi2O7", "space_group": "P-42_1m", "property": "Bader charges", "method": {"name": "r²SCAN+U (U = 1.7 eV on Mn), with Bader's analysis of the density", "program": "our DFT code", "known_error": "In our tests on over 100 crystals, our DFT code's and VASP's mean charges of an element differed by 0.01 e in the median, and by about 0.3 e at most, in perchlorates, where our DFT code's match a calculation with all the electrons."}, "notes": ["Sites are numbered by element in the order of the structure's list, and are given only where an element's atoms differ by 0.05 e or more.", "A Bader charge is not an oxidation state: in a salt it's usually smaller, and in an alloy it also counts how the atoms share the space.", "Our own script averages the atoms' charges, and gives any maximum of the density on a bond between two like atoms of a non-metal or metalloid to those atoms.", "The values leave out spin–orbit coupling.", "The remaining notes are on the crystal's structure and ground state.", "Nearly all the compounds of Ra from which the hull is built are copies of like elements' compounds, so a missing competing phase is likelier than usual.", "In our tests on oxides of divalent Mn or Ni, the gap in r²SCAN with a U was mostly too narrow, by up to 1.8 eV.", "r²SCAN+U can choose the wrong magnetic order, or give one to a crystal that really has none."], "values": {"mean_charges_e": {"Ra": 1.68, "Mn": 1.51, "Si": 3.3, "O": -1.64}, "charges_of_unlike_sites_e": {"O1": -1.71, "O2": -1.64, "O3": -1.62}, "mean_basin_volumes_Å3": {"Ra": 28.3, "Mn": 13.3, "Si": 2.9, "O": 17.1}}, "structure": {"cell": {"a": 8.446, "c": 5.523}, "sites": [["Ra", "4e", 0.1653, 0.6653, 0.4893], ["Mn", "2a", 0, 0, 0], ["Si", "4e", 0.366, 0.866, 0.0414], ["O", "2c", 0, 0.5, 0.8712], ["O", "4e", 0.3601, 0.8601, 0.751], ["O", "8f", 0.0761, 0.2026, 0.8262]], "relaxed_in": "r²SCAN+U (U = 1.7 eV on Mn)", "starting_structure": "a guess, made by putting other elements into another crystal's structure, with its cell estimated from like compounds, by learned potentials and a fit to DFT's volumes"}, "ground_state": {"method": "r²SCAN+U", "program": "our DFT code", "energy_above_hull_meV_per_atom": 0, "magnetic_order": "antiferromagnetic"}, "run_times": {"this_property": ["Our DFT code, r²SCAN+U single point with Bader charges (24 atoms, 175 k-points, spin-polarised): 46 s on 16 vCPUs (AMD EPYC)."]}}